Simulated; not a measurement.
{"formula": "InWO4", "space_group": "Cmmm", "property": "effective masses", "method": {"name": "r²SCAN+U without spin–orbit coupling or phonons, as the bare bands' conductivity masses, averaged over each edge's carriers at 300 K", "program": "The DFT code and BoltzTraP2 26.3.1", "known_error": "We have no test on magnets, whose masses depend strongly on the functional and the U."}, "notes": ["A carrier's mass is the harmonic mean over directions.", "The distance to the next band is the least at one k-point, among the states within 0.1 eV of the edge.", "A density-of-states mass is that of one band with both spins which would hold as many carriers.", "Spin–orbit coupling on its heavy atoms can change the masses markedly.", "The moments are held in their order, which a real crystal may have lost at 300 K. Another order, even of nearly the same energy, can halve or double a heavy mass.", "These masses can depend strongly on the U, and with the same U two codes differed by a quarter in one of our tests. Real carriers in such a crystal may hop as small polarons, which are left out.", "Coordinates of k are in the reciprocal axes of the conventional cell.", "The remaining notes are on the crystal's structure and ground state.", "The gap in r²SCAN+U may be too narrow, but a U on Mo or W can also open a gap in a crystal that is really a metal.", "The magnetic orders were compared without spin–orbit coupling, which is strong on W, and can change which is lowest.", "r²SCAN+U can choose the wrong magnetic order, or give one to a crystal that really has none.", "A U can give moments to a compound with one d electron that really has none, as it does the metal SrVO₃, and VO₂, whose ions really pair."], "caution": "Some of these results are doubtful; see the notes after them.", "values": {"electron_mass_mₑ": 1.5, "electron_masses_by_direction_mₑ": {"along a": 0.99, "along c": 1.4, "along b": 3.1}, "electron_density_of_states_mass_mₑ": 2.8, "effective_density_of_conduction_states_at_300_K_per_cm3": 1.2e+20, "conduction_bottom_at": "near k = (0.57, 0, 0.18)", "distance_to_the_next_conduction_band_of_its_spin_eV": 0.22, "distance_to_the_conduction_bottom_of_the_other_spin_eV": 0.34, "hole_mass_mₑ": 1.2, "hole_masses_by_direction_mₑ": {"along c": 0.54, "along b": 2.5, "along a": 4.0}, "hole_density_of_states_mass_mₑ": 1.7, "effective_density_of_valence_states_at_300_K_per_cm3": 5.6e+19, "valence_top_at": "near k = (0.01, 0.99, 0.23)", "distance_to_the_next_valence_band_of_its_spin_eV": 1.77, "distance_to_the_valence_top_of_the_other_spin_eV": 1.45}, "structure": {"cell": {"a": 6.641, "b": 6.765, "c": 3.235}, "sites": [["In", "2a", 0, 0, 0], ["W", "2c", 0.5, 0, 0.5], ["O", "4h", 0.2141, 0, 0.5], ["O", "4i", 0, 0.318, 0]], "relaxed_in": "r²SCAN+U (U = 3 eV on W)", "starting_structure": "a calculated one, made by putting other elements into a structure from the Materials Project or the Crystallography Open Database and relaxing it with the learned potential PET-OMat"}, "ground_state": {"method": "r²SCAN+U", "program": "dft", "energy_above_hull_meV_per_atom": 0, "magnetic_order": "ferromagnetic", "kind_of_order_is_decided_in_this_method": false}, "notes_on_the_results": {"notes": ["HSE06 puts the conduction bottom at Γ, so the electrons' masses may differ from these.", "The remaining notes are on the crystal's structure and ground state.", "Two compounds that might be among its lowest competing phases, W₈O₂₁ (from the Materials Project, space group Pbam, with 116 atoms in its primitive cell) and W₂₅O₇₃ (from the Materials Project, space group P2/c, with 196 atoms in its primitive cell), went uncalculated, so the energy above the hull may be too low.", "The magnetic order is undecided, since the lowest states are too close to rank with confidence.", "The gap depends on the order: in r²SCAN+U and on the same k-points, another state, with opposed spins and no net moment, has a gap that is 0.12 eV wider.", "A U works against bonds between atoms of Mo or W, and favours moments in their place: in our tests with r²SCAN, it removed the pairs of MoO₂'s measured structure, and took the real La₂Mo₂O₇ from 9 to 67 meV per atom above the hull. Here such atoms have moments and lie near enough to bond, so those moments, the structure and any gap may be false, and the crystal may seem more stable than it is."]}, "run_times": {"this_property": ["r²SCAN+U single point with band energies, 2 runs (6 atoms, 512 k-points, spin-polarised): 19 s (bands at 124 k-points) and 23 s (bands at 2 k-points) on 4 vCPUs (Intel Xeon).", "r²SCAN+U single point with band energies, 4 runs (6 atoms, 512 k-points, spin-polarised): from 8 s (bands at 274 k-points) to 14 s (bands at 252 k-points) on 16 vCPUs, summing to 43 s.", "BoltzTraP2, band interpolation and Boltzmann transport (6 atoms, 4 bands, 614 irreducible k-points): 8 s on 4 vCPUs (Intel Xeon).", "Together these used 15 vCPU-minutes."]}}